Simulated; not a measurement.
{"formula": "Ba2FeO3F", "space_group": "P4/nmm", "property": "Bader charges", "method": {"name": "r²SCAN+U (U = 2.5 eV on Fe), with Bader's analysis of the density", "program": "our DFT code", "known_error": "In our tests on over 100 crystals, our DFT code's and VASP's mean charges of an element differed by 0.01 e in the median, and by about 0.3 e at most, in perchlorates, where our DFT code's match a calculation with all the electrons."}, "notes": ["Sites are numbered by element in the order of the structure's list, and are given only where an element's atoms differ by 0.05 e or more.", "A Bader charge is not an oxidation state: in a salt it's usually smaller, and in an alloy it also counts how the atoms share the space.", "Our own script averages the atoms' charges, and gives any maximum of the density on a bond between two like atoms of a non-metal or metalloid to those atoms.", "The remaining notes are on the crystal's structure and ground state.", "In our tests on oxides, the gap in r²SCAN with a U missed measured ones by 0.5 eV on average, and was about as often too wide as too narrow.", "r²SCAN+U can choose the wrong magnetic order, or give one to a crystal that really has none."], "structure": {"origin_choice": 2, "cell": {"a": 3.977, "c": 14.068}, "sites": [["Ba", "2c", 0.25, 0.25, 0.1044], ["Ba", "2c", 0.25, 0.25, 0.3773], ["Fe", "2c", 0.25, 0.25, 0.7738], ["O", "2c", 0.25, 0.25, 0.9098], ["O", "4f", 0.75, 0.25, 0.25], ["F", "2c", 0.25, 0.25, 0.572]], "relaxed_in": "r²SCAN+U (U = 2.5 eV on Fe)", "starting_structure": "a calculated one from the Open Quantum Materials Database"}, "values": {"mean_charges_e": {"Ba": 1.57, "Fe": 1.8, "O": -1.36, "F": -0.87}, "charges_of_unlike_sites_e": {"Ba1": 1.54, "Ba2": 1.61}, "mean_basin_volumes_Å3": {"Ba": 23.1, "Fe": 8.3, "O": 13.5, "F": 16.2}}, "ground_state": {"method": "r²SCAN+U", "program": "our DFT code", "energy_above_hull_meV_per_atom": 0, "magnetic_order": "antiferromagnetic"}, "run_times": {"this_property": ["Our DFT code, r²SCAN+U single point with Bader charges (28 atoms, 100 k-points, spin-polarised): 59 s on 16 vCPUs (AMD EPYC)."]}}